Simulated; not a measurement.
{"formula": "NpTaO4", "space_group": "P2/c", "property": "refractive index and optical absorption", "method": {"name": "r²SCAN by independent particles, moved to HSE06's gap, without excitons, local fields, phonons or spin–orbit coupling", "program": "dft", "known_error": "We have no test on magnets, and in our tests on 54 other crystals with direct gaps over 1.2 eV, it missed the refractive index measured below the gap by 3% on average."}, "notes": ["In a magnet one shift for all transitions is crude, and those within an ion's own shell, which colour many such crystals, are missing. With Np, spin–orbit coupling could lower the edge by anything from almost nothing to about 1.2 eV, and no value from this spectrum is corrected for that. If p, d or f levels of Np form a band edge, spin–orbit coupling mixes them, which can brighten a weak or forbidden transition, though not one that parity forbids. r²SCAN misplaces the f levels of Np, so the transitions from or to them are unreliable.", "Spin–orbit coupling, which is left out, splits a partly filled f shell, and may change the gap and this spectrum markedly.", "The onsets share the error of HSE06's gap. We have no test on such magnets, and in our tests on four magnetic dioxides of actinides HSE06 missed the measured gap by 0.3 eV on average.", "The remaining notes are on the crystal's structure and ground state.", "A partly filled 5f shell has several states in r²SCAN, and a calculation can end in one that is up to 0.1 eV per atom above the lowest, with another gap and another ranking of the magnetic orders.", "The ground state's moments on neptunium are the spins alone, without the orbital moments that spin–orbit coupling brings. The real moments on neptunium, and their order, may be quite different, or they may vanish.", "r²SCAN puts the filled 5f levels of neptunium too high and the empty ones too low, so the real gap may be much wider than r²SCAN's, as it was by 1.5 to 2 eV in our tests of three dioxides.", "With spin–orbit coupling a gap in r²SCAN is usually too narrow, so it needn't be nearer the real one than the gap without.", "r²SCAN can choose the wrong magnetic order, or give one to a crystal that really has none."], "values": {"refractive_index_at_long_wavelengths": 2.32, "electronic_permittivity": 5.39, "refractive_index_at_589_nm": 2.69, "refractive_index_at_589_nm_by_polarisation": {"perpendicular to the ab plane": 2.56, "along b": 2.65, "along a": 2.85}, "birefringence_at_long_wavelengths": 0.158, "birefringence_at_589_nm": 0.291, "abbe_number": null, "onset_of_direct_absorption_at_1_per_μm_eV": 2.25, "onset_above_band_gap_eV": 0.09, "onset_of_direct_absorption_at_10_per_μm_eV": 2.32, "direct_absorption_at_589_nm_per_μm": 0, "efficiency_of_an_ideal_solar_cell_0.5_μm_thick_by_direct_absorption_percent": 16.7}, "structure": {"cell": {"a": 5.261, "b": 5.62, "c": 5.451, "beta": 97.32}, "sites": [["Np", "2e", 0, 0.2283, 0.25], ["Ta", "2f", 0.5, 0.6806, 0.25], ["O", "4g", 0.2559, 0.095, 0.6146], ["O", "4g", 0.2778, 0.4352, 0.9971]], "relaxed_in": "r²SCAN", "starting_structure": "a calculated one from the Open Quantum Materials Database"}, "ground_state": {"method": "r²SCAN", "program": "dft", "energy_above_hull_meV_per_atom": 0, "magnetic_order": "antiferromagnetic"}, "notes_on_the_results": {"notes": ["Every transition is moved up by 1.10 eV, which makes the least direct gap 2.25 eV, as in HSE06. The band gap in HSE06 is 2.16 eV, and without phonons nothing is absorbed between the two.", "The transition across r²SCAN's least direct gap is weak: its Kane energy 2|p|²/m is 0.03 eV, as a mean over polarisations. No transition at that point up to 3.0 eV higher has a mean Kane energy of 1 eV. But absorption is strong just above that gap, so the transition across the least direct gap doesn't describe the edge.", "The polarisations' onsets lie close together: their spread, from where one reaches 1 per μm to where all do, is 0.04 eV.", "Up to 9 eV, the mean ε₂, smoothed by 0.1 eV, has peaks of 4.7 at 2.7 eV and 5.7 at 7.5 eV.", "The mean index rises by 0.2920 from 656 to 486 nm, for an Abbe number of 5.8, which doesn't count, since the crystal absorbs at or near those wavelengths.", "Sunlight (AM1.5G) offers 11.3 mA/cm² above the band gap of 2.16 eV, of which a film 500 nm thick on a mirror, with no reflection at its front, absorbs 9.7 by direct transitions. With only the radiative loss of a perfect absorber with that gap, a film's efficiency would be 16.7%."]}, "run_times": {"this_property": ["HSE06 single point with band energies, 2 runs (24 atoms, 24 k-points, bands at 7 k-points, spin-polarised): 8.0 to 8.5 min each on 16 vCPUs (AMD EPYC).", "PBEsol+U single point, 2 runs (24 atoms, 8 k-points, spin-polarised): 7 to 54 s each on 4 vCPUs.", "PBEsol+U search for the lowest filling of the orbitals (24 atoms, 8 k-points, spin-polarised, light settings): 1.7 min on 4 vCPUs (Intel Xeon 6975P-C).", "r²SCAN single point with independent-particle optics, 2 runs (24 atoms, 112 k-points, spin-polarised): 46 s (1 k-point for the optics, 99 empty bands) and 29 min (138 empty bands, k·p interpolation between the k-points) on 16 vCPUs (AMD EPYC).", "Together these used 12 vCPU-hours."]}}